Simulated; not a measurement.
{"formula": "Y2FeNi3Ge4", "space_group": "P-4m2", "property": "Bader charges", "method": {"name": "r²SCAN, with Bader's analysis of the density", "program": "our DFT code", "known_error": "In our tests on over 100 crystals, our DFT code's and VASP's mean charges of an element differed by 0.01 e in the median, and by about 0.3 e at most, in perchlorates, where our DFT code's match a calculation with all the electrons."}, "notes": ["Sites are numbered by element in the order of the structure's list, and are given only where an element's atoms differ by 0.05 e or more.", "A Bader charge is not an oxidation state: in a salt it's usually smaller, and in an alloy it also counts how the atoms share the space.", "Our own script averages the atoms' charges, and gives any maximum of the density on a bond between two like atoms of a non-metal or metalloid to those atoms.", "Electrons between the atoms, as in an electride, count as an atom's unless the density has a maximum there.", "The remaining notes are on the crystal's structure and ground state.", "r²SCAN puts the magnetic metals Cr, Fe and Co too low in energy beside many of their compounds, so one that has been made can seem unstable, most of all where that element is among its competing phases.", "r²SCAN can give a metal moments that are too large, or that the real one lacks, and can choose the wrong order."], "values": {"mean_charges_e": {"Y": 1.74, "Fe": 0.14, "Ni": -0.56, "Ge": -0.49}, "charges_of_unlike_sites_e": {"Ni1": -0.4, "Ni2": -0.64, "Ge1": -0.22, "Ge2": -0.23, "Ge3": -0.75}, "mean_basin_volumes_Å3": {"Y": 15.0, "Fe": 13.7, "Ni": 14.7, "Ge": 18.0}}, "structure": {"cell": {"a": 4.037, "c": 9.815}, "sites": [["Y", "2g", 0, 0.5, 0.253], ["Fe", "1a", 0, 0, 0], ["Ni", "1b", 0.5, 0.5, 0], ["Ni", "2g", 0, 0.5, 0.6243], ["Ge", "1c", 0.5, 0.5, 0.5], ["Ge", "1d", 0, 0, 0.5], ["Ge", "2g", 0, 0.5, 0.8641]], "relaxed_in": "r²SCAN", "starting_structure": "a calculated one from the Alexandria database"}, "ground_state": {"method": "r²SCAN", "program": "our DFT code", "energy_above_hull_meV_per_atom": 20, "magnetic_order": "antiferromagnetic"}, "run_times": {"this_property": ["Our DFT code, r²SCAN single point with Bader charges (20 atoms, 288 k-points, spin-polarised): 1.8 min on 16 vCPUs (AMD EPYC)."]}}